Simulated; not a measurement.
{"formula": "Ge2As2Se5", "space_group": "P-3m1", "property": "large polarons", "method": {"name": "r²SCAN+rVV10, by Fröhlich's model and Feynman's solution of it, from the band masses, the Born charges and the vibrations at Γ, with the response to a field in r²SCAN", "program": "dft", "known_error": "In our tests on six simple semiconductors and halides, the electrons' coupling lay within 20% of the value that follows from measurements in five (listed by Devreese, arXiv:cond-mat/0004497) and was half of it in CuCl (whose measured phonon we took from memory), and holes, edges of d or f bands and compounds of Pb, Bi or Po weren't tested."}, "notes": ["Spin–orbit coupling is left out. Where an edge is made of the levels of As or Se, other than s levels, it can change that carrier's mass severalfold, and the other values change with the mass.", "Masses are in electron masses, at the polar phonons' energy from each band edge, and α is the Fröhlich coupling. The model leaves out short-range forces, which can trap a carrier whatever its α.", "Here k is in the reciprocal vectors of the cell that is given."], "caution": "Some of these results are doubtful; see the notes after them.", "values": {"electron_frohlich_coupling": null, "electron_polaron_binding_meV": null, "electron_polaron_mass_m_e": null, "hole_frohlich_coupling": null, "hole_polaron_binding_meV": null, "hole_polaron_mass_m_e": null, "mean_longitudinal_polar_phonon_meV": null}, "structure": {"cell": {"a": 3.849, "c": 15.819}, "sites": [["Ge", "2d", "1/3", "2/3", 0.1059], ["As", "2c", 0, 0, 0.3195], ["Se", "1a", 0, 0, 0], ["Se", "2d", "1/3", "2/3", 0.408], ["Se", "2d", "1/3", "2/3", 0.7919]], "relaxed_in": "r²SCAN+rVV10", "starting_structure": "a calculated one from the Alexandria database"}, "ground_state": {"method": "r²SCAN+rVV10", "program": "dft", "energy_above_hull_meV_per_atom": 98, "magnetic_order": "none"}, "notes_on_the_results": {"notes": ["A vibration at Γ is imaginary, at 78i cm⁻¹, so the crystal would distort. That vibration's kinetic energy is 43% Se, 36% As and 21% Ge.", "ε∞ is 36.53. What follows is for the undistorted crystal, and leaves out any vibration that stays imaginary with the long wave's own field. By the others, 1/ε∞ − 1/ε₀, as a mean over directions, is 0.0400. The longitudinal polar modes that screen most lie between 4 and 23 meV. One mean stands for them only roughly. Of all this, only ε∞ counts as a value.", "Electrons, at a point near k = (0, 0.06, 0.38): the conductivity mass is 0.12, and α uses ⟨√m⟩² = 0.15. Summed over the polar modes, α is 0.60, and with a mean phonon of 12 meV the length √(ħ/2mω) is 45.6 Å. The polaron is bound by 7.4 meV, and its mass is 0.14. With the band's anisotropy, the coupling is taken to add to the polaron's mass as α = 0.68 would in a round band. By direction and band, the masses run from about 0.056 to 0.54 or more, so one mass stands for them only roughly. At 0.19 Å⁻¹ from this edge the band is still within 0.03 eV of it, where even the heaviest fitted mass would put it 0.25 eV away. So these carriers are heavier along that way than the model takes them to be, and their values are rough. None of these numbers for the electrons counts as a value, since the crystal would distort.", "Holes, at a point near k = (0, 0.06, 0.3): the conductivity mass is 0.17, and α uses ⟨√m⟩² = 0.25. Summed over the polar modes, α is 0.78, and with a mean phonon of 12 meV the length √(ħ/2mω) is 35.6 Å. The polaron is bound by 9.5 meV, and its mass is 0.20. With the band's anisotropy, the coupling is taken to add to the polaron's mass as α = 1.09 would in a round band. By direction and band, the masses run from about 0.064 to 1.1 or more, so one mass stands for them only roughly. None of these numbers for the holes counts as a value, since the crystal would distort, and since in r²SCAN+rVV10 another valley at a point near k = (0, 0.33, 0.41), or a flat stretch of the band, lies within 0.05 eV of their edge, and the model leaves that out.", "With so narrow a calculated gap, ε∞ and a light band's mass can be far off, and the polarons' values with them.", "The remaining notes are on the crystal's structure and ground state.", "At its size, the gap in r²SCAN+rVV10 is typically 20 to 40% too narrow, by our tests, and can be under half the real one."]}, "run_times": {"this_property": ["r²SCAN+rVV10 finite-difference Γ-point phonons with their ground state (9 atoms, 225 k-points): 78 s on 16 vCPUs (AMD EPYC).", "r²SCAN DFPT permittivity and Born charges with their ground state (9 atoms, 225 k-points, 900-point k-mesh for the density and further k-points of its own for the field's response): 1.8 min on 16 vCPUs (AMD EPYC).", "r²SCAN+rVV10 single point with band energies, 2 runs (9 atoms, 144 k-points, bands at 197 k-points): 13 s each on 16 vCPUs (AMD EPYC).", "r²SCAN+rVV10 single point with band energies, 3 runs (9 atoms, 144 k-points): from 7 s (bands at 1 k-point) to 9 s (bands at 15 k-points) on 4 vCPUs (AMD EPYC), summing to 24 s.", "Together these used 58 vCPU-minutes."]}}